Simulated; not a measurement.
{"formula": "FeCoAlSi", "space_group": "F-43m", "property": "relaxed structure and formation energy", "method": {"name": "r²SCAN", "program": "dft", "known_error": "On magnetic metals in our tests, it missed measured formation enthalpies by 0.08 eV per atom and volumes by 2% on average. Its competing phases and elements may have used any of our builds. Put on one zero, their energies agreed within 0.13 meV per atom in nine of ten, but about one magnetic run in fifty ended in another state."}, "notes": ["A learned potential took the relaxation's first steps, and DFT finished it. No distortion of lower symmetry was looked for, except any that an order of spins or orbitals brings, so the crystal may be unstable against one.", "The hull is built from a list of measured and predicted phases of these elements, in the same method. Most of those were relaxed by a learned potential and then loosely by DFT, which in a few left the potential's cell as it was.", "In our tests the cohesive energies of 22 transition metals missed by 0.4 eV per atom on average, and a compound carries its elements' errors in proportion.", "The states at the Fermi level are averaged over about 0.1 eV.", "Our list of phases has no other structure of this formula, so none was compared.", "r²SCAN puts the magnetic metals Cr, Fe and Co too low in energy beside many of their compounds, so one that has been made can seem unstable, most of all where that element is among its competing phases. In our tests, the formation energies of CoSb, Co₂P, Zr₂Co, HfCo₂, FeGe, FeSi and Cr₃Si lay about 0.1 to 0.2 eV per atom above measured ones, but those of Pt's alloys with Cr or Fe (CrPt₃, FePt, FePt₃ and Fe₃Pt) lay about as far below.", "r²SCAN can give a metal moments that are too large, or that the real one lacks, and can choose the wrong order."], "caution": "Some of these results are doubtful; see the notes after them.", "values": {"formation_energy_eV_per_atom": -0.4, "energy_above_hull_meV_per_atom": 20, "cohesive_energy_eV_per_atom": 4.81, "band_gap_eV": 0.0, "states_at_fermi_level_per_eV_per_atom": 0.21, "unenhanced_sommerfeld_coefficient_mJ_per_K2_per_mol_of_atoms": 0.5, "density_g_per_cm3": 6.6, "volume_Å3_per_atom": 10.68, "magnetic_order": "antiferromagnetic", "kind_of_order_is_decided_in_this_method": true, "net_moment_μB_per_formula_unit": 0.0, "dimensions_of_bonding": 3, "is_polar": false, "nearest_neighbours_Å": {"Co–Al": 2.4, "Fe–Al": 2.4, "Fe–Si": 2.4}, "neighbours": {"Fe": "4 Si at 2.40 Å, 4 Al at 2.40 Å and 6 Co at 2.77 Å", "Co": "4 Al at 2.40 Å, 4 Si at 2.40 Å and 6 Fe at 2.77 Å", "Al": "4 Fe at 2.40 Å, 4 Co at 2.40 Å and 6 Si at 2.77 Å", "Si": "4 Fe at 2.40 Å, 4 Co at 2.40 Å and 6 Al at 2.77 Å"}, "shortest_distances_of_other_pairs_Å": {"Fe–Fe": 3.92, "Co–Co": 3.92, "Al–Al": 3.92, "Si–Si": 3.92}, "lowest_mixture_of_other_formulas": [{"formula": "Co6Al5Si", "space_group": "Cmmm", "share_of_atoms": 0.5, "formation_energy_eV_per_atom": -0.538, "structure_is_from": "Alexandria"}, {"formula": "Fe6AlSi5", "space_group": "Immm", "share_of_atoms": 0.5, "formation_energy_eV_per_atom": -0.302, "structure_is_by_analogy": true}], "energy_above_that_mixture_meV_per_atom": 20}, "structure": {"cell": {"a": 5.549}, "sites": [["Fe", "4a", 0, 0, 0], ["Co", "4b", 0.5, 0.5, 0.5], ["Al", "4c", 0.25, 0.25, 0.25], ["Si", "4d", 0.75, 0.75, 0.75]], "relaxed_in": "r²SCAN", "before_relaxation": {"source": "a calculated one from the Alexandria database", "space_group": "F-43m", "cell": {"a": 5.596}, "sites": [["Fe", "4a", 0, 0, 0], ["Co", "4b", 0.5, 0.5, 0.5], ["Al", "4c", 0.25, 0.25, 0.25], ["Si", "4d", 0.75, 0.75, 0.75]]}}, "notes_on_the_results": {"notes": ["The formation energy is relative to ferromagnetic bcc Fe, ferromagnetic fcc Co (lower in r²SCAN than its usual form), fcc Al and diamond Si.", "In its magnetic order, a distortion strains the crystal by up to 0.7%, which is averaged out in the structure that is given.", "Its electrons could fill whole bands, but these overlap the next by at least 0.88 eV."]}, "run_times": {"relaxation_and_ground_state": ["The learned potential PET-OMat, first guess at the structure, which DFT may not use (4 atoms): 8 s on 4 vCPUs (AMD EPYC).", "r²SCAN single point, 11 runs: from 5 s (4 atoms, 6×6×6 k-mesh, spin-polarised) to 35 s (16 atoms, 256 k-points, spin-polarised, light settings) on 4 vCPUs, summing to 3.2 min.", "r²SCAN single point (8 atoms, 2,744 k-points, spin-polarised): 20 s on 16 vCPUs (AMD EPYC).", "r²SCAN relaxation (4 atoms, 1,024 k-points, spin-polarised, 5 steps): 21 s on 4 vCPUs (Intel Xeon).", "r²SCAN relaxation, 7 runs (spin-polarised): from 10 s (4 atoms, 17×17×17 k-mesh, 4 steps) to 26 s (8 atoms, 2,744 k-points, 5 steps) on 16 vCPUs, summing to 98 s.", "r²SCAN single point (4 atoms, 1,024 k-points, spin-polarised, light settings): 32 s on 4 vCPUs (Intel Xeon).", "r²SCAN single point with band energies (8 atoms, 972 k-points, bands at 224 k-points, spin-polarised): 13 s on 16 vCPUs (AMD EPYC).", "Together these used 52 vCPU-minutes."]}}